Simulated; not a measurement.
{"formula": "Sc4BiSb2Se", "space_group": "P2/m", "property": "orbital make-up of the electronic states", "method": {"name": "r²SCAN, with Löwdin's projections of the states", "program": "our DFT code", "known_error": "In our tests on 61 crystals, our DFT code and VASP agreed within 0.05 eV on a centre and 1 point on a share nine times in ten, but another choice of orbitals often changes a share by 10 to 60% of itself, and typically moves a centre by 0.1 eV, or by 0.3 for an early metal's d and 0.7 for a metal's p."}, "notes": ["Our DFT code projects the states on free atoms' orbitals, made orthogonal by Löwdin's method, and our own script averages over energy, so counts and shares are approximate.", "A shell's centre is the mean energy of the middle 80% of its filled states, over all its element's atoms, and its marks are the means around their 10% and 90% points. Its count includes its share of the bonds, so a formally empty shell has one too.", "Energies are from the Fermi level, and states are counted down to −17 eV. A shell may have gaps between its marks, so its centre is a mean and needn't be a level. Weight in a distant band can pull a mark far out, and the centre too.", "Densities of states are of both spins, and are converged to about 5%, except beside narrow peaks and in dips. Those at the Fermi level are averaged over about 0.1 eV, so beside a steep edge they take in its tail.", "The rest of the states lies in shells that aren't named, such as most elements' outer s, or in no orbital, as between the atoms. Most metals' empty p shells aren't projected on, so their neighbours' counts and shares take in part of that weight.", "The d shell of Sc is wide enough to take in part of the neighbours' states, so its weight in the filled states and at the Fermi level can be too high.", "These states are calculated without spin–orbit coupling, which would split Bi 6p, Sb 5p and Se 4p."], "values": {"filled_shells": {"Sc 3d": {"electrons_per_atom": 1.8, "centre_eV": -2.72, "lower_mark_eV": -6.9, "upper_mark_eV": -0.7}, "Bi 6s": {"electrons_per_atom": 1.7, "centre_eV": -11.57, "lower_mark_eV": -11.9, "upper_mark_eV": -10.2}, "Bi 6p": {"electrons_per_atom": 4.0, "centre_eV": -2.89, "lower_mark_eV": -4.8, "upper_mark_eV": -1.5}, "Sb 5s": {"electrons_per_atom": 1.6, "centre_eV": -9.89, "lower_mark_eV": -10.5, "upper_mark_eV": -8.6}, "Sb 5p": {"electrons_per_atom": 4.0, "centre_eV": -3.0, "lower_mark_eV": -4.7, "upper_mark_eV": -1.7}, "Se 4p": {"electrons_per_atom": 4.8, "centre_eV": -4.69, "lower_mark_eV": -5.5, "upper_mark_eV": -3.1}}, "states_at_the_fermi_level_per_eV_per_atom": 0.3, "mean_states_per_eV_per_atom_in_ranges_from_the_fermi_level": {"−1.5 to 0 eV": 0.2, "−0.3 to 0 eV": 0.25, "0 to 0.3 eV": 0.45, "0 to 1.5 eV": 1.19}, "shares_at_the_fermi_level_percent": {"Sc 3d": 84, "Sb 5p": 5, "Bi 6p": 3, "Se 4p": 2, "the rest": 6}, "states_at_the_fermi_level_per_eV_per_atom_of_its_element": {"Sc 3d": 0.5, "Bi 6s": 0.002, "Bi 6p": 0.074, "Sb 5s": 0.002, "Sb 5p": 0.064, "Se 4p": 0.043}}, "structure": {"cell": {"a": 7.125, "b": 4.111, "c": 7.134, "beta": 109.38}, "sites": [["Sc", "2m", 0.2473, 0, 0.7426], ["Sc", "2n", 0.2513, 0.5, 0.2582], ["Bi", "1a", 0, 0, 0], ["Sb", "1e", 0.5, 0.5, 0], ["Sb", "1g", 0.5, 0, 0.5], ["Se", "1f", 0, 0.5, 0.5]], "relaxed_in": "r²SCAN", "starting_structure": "a calculated one from the Alexandria database"}, "ground_state": {"method": "r²SCAN", "program": "our DFT code", "energy_above_hull_meV_per_atom": 33, "magnetic_order": "none"}, "notes_on_the_results": {"notes": ["Within 1.5 eV of the Fermi level the density of states, per eV and atom and averaged over about 0.1 eV, is highest (2.60) at the upper end of that range. Within 1.5 eV of the Fermi level it is lowest (0.11) at −0.70 eV."]}, "run_times": {"this_property": ["Our DFT code, r²SCAN single point with density of states (8 atoms, 324 k-points, 1,600-point k-mesh for the density of states): 43 s on 16 vCPUs (AMD EPYC)."]}}